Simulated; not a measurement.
{"formula": "K2U3O8(TeO3)2", "space_group": "P-1", "property": "refractive index and optical absorption", "method": {"name": "r²SCAN with spin–orbit coupling, by independent particles, with the shift that would give HSE06's gap without the coupling, and without excitons, local fields or phonons", "program": "dft", "known_error": "In our tests it missed 15 measured gaps of compounds of Tl, Pb or Bi by 0.4 eV on average, mostly too low, and eight refractive indices were 4% too high."}, "notes": ["Each transition is smeared by 0.1 eV, which limits how well an onset is placed.", "The onsets share the error of HSE06's gap.", "The remaining notes are on the crystal's structure and ground state.", "Where empty 5f levels set the gap, that in r²SCAN can be far narrower than a hybrid functional's, and we haven't tested it against measurement.", "With spin–orbit coupling a gap in r²SCAN is usually too narrow, so it needn't be nearer the real one than the gap without."], "structure": {"cell": {"a": 6.918, "b": 7.005, "c": 7.995, "alpha": 101.92, "beta": 104.01, "gamma": 99.18}, "sites": [["K", "2i", 0.3973, 0.704, 0.8398], ["U", "1a", 0, 0, 0], ["U", "2i", 0.1673, 0.6015, 0.2377], ["Te", "2i", 0.3168, 0.1616, 0.4863], ["O", "2i", 0.0095, 0.681, 0.9758], ["O", "2i", 0.0513, 0.3971, 0.675], ["O", "2i", 0.1908, 0.9606, 0.2715], ["O", "2i", 0.2344, 0.0354, 0.933], ["O", "2i", 0.2637, 0.3575, 0.3646], ["O", "2i", 0.397, 0.6105, 0.1611], ["O", "2i", 0.4093, 0.8082, 0.5184]], "relaxed_in": "r²SCAN", "starting_structure": "a measured one from the Crystallography Open Database"}, "values": {"refractive_index_at_long_wavelengths": 1.9, "electronic_permittivity": 3.6, "refractive_index_at_589_nm": 1.94, "refractive_index_at_589_nm_by_polarisation": {"at 10° from c": 1.87, "at 44° from a": 1.96, "at 31° from b": 2.0}, "birefringence_at_long_wavelengths": 0.114, "birefringence_at_589_nm": 0.128, "abbe_number": 25, "onset_of_direct_absorption_at_1_per_μm_eV": 3.71, "onset_above_band_gap_eV": 0.19, "onset_of_direct_absorption_at_10_per_μm_eV": 4.21, "direct_absorption_at_589_nm_per_μm": 0, "efficiency_of_an_ideal_solar_cell_0.5_μm_thick_by_direct_absorption_percent": 0.6}, "ground_state": {"method": "r²SCAN", "program": "dft", "energy_above_hull_meV_per_atom": 0, "magnetic_order": "none"}, "notes_on_the_results": {"notes": ["Every transition is moved up by 1.71 eV, which without the coupling would make the least direct gap 3.96 eV, as in HSE06. The coupling narrows r²SCAN's least direct gap by 0.35 eV, to 1.90 eV, which the shift makes 3.61 eV. It narrows r²SCAN's band gap by 0.35 eV, and the same change turns the 3.87 eV in HSE06 into 3.52 eV.", "Some polarisation reaches 1 per μm at 3.66 eV, and at 4.49 eV all of them do, a spread of 0.83 eV. The first polarisation lies at 6° from b and the last at 25° from a, 90° apart.", "Up to 11 eV, the mean ε₂, smoothed, has a peak of 3.3 at 9.2 eV.", "Without the coupling, by the same functional and shift, absorption would reach 1 per μm at 4.09 eV, which is 0.22 eV above its band gap of 3.87 eV; the spread between polarisations would be 0.65 eV; the index at 589 nm would be 1.95; the Abbe number would be 26.0; a film's efficiency would be 0.0%.", "Local fields, which are strong in a molecule or a molecular ion, would lower the index most along its bonds, and can halve the birefringence. With an empty 5f shell, the real absorption can begin far under HSE06's gap. UO₃'s begins about 1 eV under it (Wei et al., Chem. Sci. 16, 6744, 2025), and uranyl salts absorb from 2.5 eV (Skrodzki et al., Sci. Rep. 8, 11629, 2018), though our HSE06 gives UO₂F₂ a gap of 5.0 eV. r²SCAN misplaces the f levels of uranium, so the transitions from or to them are unreliable.", "A uranyl group also absorbs light from about 2.5 eV (Skrodzki et al., 2018, Sci. Rep. 8, 11629), by an excitation within the group, which a band gap leaves out."]}, "run_times": {"this_property": ["r²SCAN single point (21 atoms, 36 k-points): 65 s on 4 vCPUs (AMD EPYC).", "HSE06 single point with band energies (21 atoms, 36 k-points, bands at 6 k-points): 6.2 min on 16 vCPUs (AMD EPYC).", "r²SCAN+SOC single point with band energies (21 atoms, 36 k-points, with a search for the band edges over many further k-points): 19 min on 16 vCPUs (AMD EPYC).", "r²SCAN+SOC single point with independent-particle optics (21 atoms, 48 k-points, 384-point k-mesh for the optics, 218 empty bands): 37 min on 32 vCPUs (AMD EPYC).", "r²SCAN single point with independent-particle optics, 2 runs (21 atoms, 48 k-points, 109 empty bands): 2.8 min (384-point k-mesh for the optics) and 5.7 min on 16 vCPUs (AMD EPYC).", "Together these used 29 vCPU-hours."]}}